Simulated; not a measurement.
{"formula": "FeNi2Al3", "space_group": "P4/mmm", "property": "optical response and colour of a metal", "method": {"name": "r²SCAN", "program": "dft", "known_error": "In our tests on 21 metals, its reflectance near 633 nm missed the measured one by 4 percentage points in the median, but by 19 to 28 in copper, TiN and AuAl₂, and in an earlier test by 38 in VN."}, "notes": ["The spectrum is that of independent particles, without local fields or spin–orbit coupling. The free electrons' damping isn't calculated, but taken as 0.1 eV. The transitions between bands are smeared by 0.1 eV, and their lifetimes, which would smooth peaks and dips, are left out.", "A reflectance is a flat surface's at normal incidence, and the colour is that of its mirror reflection in daylight. They and ε are means over polarisations. The film is free-standing and has that mean ε, and the sunlight is AM1.5G. The sphere is far smaller than the wavelength, and a value for a range is a mean over photon energy.", "These are the figures of the magnetic order that is given, and can change much with that order. The plasma energy and colour can be far off if the moments are false.", "The lowest plasmon is taken as the first energy at which ε₁ rises through zero with an ε₂ under 2, or under 5 if that zero is sharp. The strongest peak of energy loss can lie far higher. Over 8 eV ε₁ often grazes zero, so the plasmon can be many eV wide, and another zero could have counted. Its energy hasn't been tested against measurement.", "The remaining notes are on the crystal's structure and ground state.", "r²SCAN puts the magnetic metals Cr, Fe and Co too low in energy beside many of their compounds, so one that has been made can seem unstable, most of all where that element is among its competing phases.", "r²SCAN can give a metal moments that are too large, or that the real one lacks, and can choose the wrong order."], "values": {"unscreened_plasma_energy_of_free_electrons_eV": 4.56, "least_unscreened_plasma_energy_over_polarisations_eV": 3.11, "polarisation_of_plasmon_and_onset": "across c", "lowest_plasmon_eV": 19.44, "interband_onset_eV": null, "reflectance_percent": {"450 nm": 38, "550 nm": 52, "633 nm": 53, "650 nm": 53}, "permittivity_at_633_nm": {"ε1": -2.9, "ε2": 15}, "interband_ε2": {"0.5 eV": 49, "0.75 eV": 36, "1 eV": 25, "1.25 eV": 23, "1.5 eV": 17, "2 eV": 14, "3 eV": 7.8, "5 eV": 9.0}, "plasmonic_quality_−ε1/ε2_at_633_nm": 0.2, "colour_CIELAB": {"L*": 77, "a*": -4, "b*": 13, "C*": 14}, "sunlight_absorbed_by_an_opaque_piece_percent": 43, "daylight_through_a_10_nm_film_percent": 33, "width_of_hyperbolic_range_eV": 0.0, "absorption_of_a_small_sphere_in_water_um2_per_um3": {"400 to 700 nm": 23, "700 to 1350 nm": 6.8}, "mean_interband_ε2_from_800_to_2500_nm": 28}, "structure": {"cell": {"a": 2.891, "c": 8.471}, "sites": [["Fe", "1a", 0, 0, 0], ["Ni", "2g", 0, 0, 0.337], ["Al", "1d", 0.5, 0.5, 0.5], ["Al", "2h", 0.5, 0.5, 0.1628]], "relaxed_in": "r²SCAN", "starting_structure": "a calculated one from the Alexandria database"}, "ground_state": {"method": "r²SCAN", "program": "dft", "energy_above_hull_meV_per_atom": 36, "magnetic_order": "antiferromagnetic"}, "notes_on_the_results": {"notes": ["The free electrons' plasma energy is 4.56 eV (5.1 across c and 3.1 along c). The plasmon is given for light polarised across c, where the crystal conducts best. That polarisation's ε₁ first rises through zero at 2.67 eV, but with an ε₂ of 8.4 that is too damped to count as a plasmon. The lowest zero that is sharp, or has little loss, is the plasmon at 19.44 eV.", "Up to 8 eV, the mean ε₂ of the transitions between bands has a local peak of 14 at 4.6 eV. For light polarised across c, the ε₂ of the transitions between bands is already over 1 at 0.3 eV, the lowest energy that is looked at, so no onset is given. A clear window, in which it stays under 1 just above the plasmon, is looked for only where the plasmon lies under 5 eV.", "At 633 nm, by axis, ε is −1.1 + 14i across c and −6.5 + 16i along c. Depending on the polarisation, it reflects 49% across c and 60% along c, a contrast of 10 points by the unrounded values.", "Between 0.5 and 5 eV, a small sphere of it in water absorbs with its most prominent peak at 2.96 eV, where its cross-section for each volume is 30 μm² per μm³ and ε is 0.89 + 7.9i for the polarisation that absorbs most. By 5 eV that cross-section has risen further, to 50. The sphere's plasmon needs ε₁ near −3.5 and a small ε₂.", "From 0.92 eV to 1.32 eV, ε₁ is negative for one polarisation and positive for another, and that is the widest of several such stretches. But to count as hyperbolic it has to be larger in size than ε₂ in both, and no such range is 0.05 eV wide. Within that stretch it comes nearest at 1.20 eV, where ε is −16 + 20i across c and 3.6 + 32i along c."]}, "run_times": {"this_property": ["r²SCAN single point with independent-particle optics (12 atoms, 576 k-points, 141 bands, k·p interpolation between the k-points, spin-polarised): 75 s on 16 vCPUs (AMD EPYC)."]}}